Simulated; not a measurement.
{"formula": "NaCuSe", "space_group": "P4/nmm", "property": "electric field gradients and quadrupole couplings", "method": {"name": "r²SCAN", "program": "dft", "known_error": "In our tests on 74 crystals, 83 quadrupole couplings of various elements lay typically 10% from the measured ones, and within 25% four times in five, though small ones can be far off."}, "notes": ["The gradients are for atoms at rest. Vzz is the tensor's principal value of largest size. A coupling is the size of eQVzz/h, for the isotope's tabulated quadrupole moment Q (Stone, IAEA, INDC(NDS)-0833, 2021).", "The remaining notes are on the crystal's structure and ground state.", "A real form can lie above another if it is made at high pressure or temperature. DFT can also misrank two forms, as r²SCAN puts rutile above anatase, and hcp Co above bcc.", "r²SCAN puts Cu's and Ag's filled d levels too high, so such a compound's gap is typically 0.6 to 1.1 eV too narrow, and can close."], "caution": "The crystal's structure or ground state is in some doubt; see the notes after the results.", "structure": {"origin_choice": 2, "cell": {"a": 4.053, "c": 6.826}, "sites": [["Na", "2c", 0.25, 0.25, 0.338], ["Cu", "2a", 0.75, 0.25, 0], ["Se", "2c", 0.25, 0.25, 0.7772]], "relaxed_in": "r²SCAN", "starting_structure": "a measured one from the Crystallography Open Database"}, "values": {"sites": {"Na": {"Vzz_1e21_V_per_m2": 0.037, "asymmetry": 0.0, "isotope": "23Na", "quadrupole_coupling_size_MHz": 0.093, "highest_NQR_line_MHz": 0.046}, "Cu": {"Vzz_1e21_V_per_m2": -0.36, "asymmetry": 0.0, "Vzz_axis": "along c", "isotope": "63Cu", "quadrupole_coupling_size_MHz": 1.9, "highest_NQR_line_MHz": 0.951}, "Se": {"Vzz_1e21_V_per_m2": 4.48, "asymmetry": 0.0}}}, "ground_state": {"method": "r²SCAN", "program": "dft", "energy_above_hull_meV_per_atom": 41, "magnetic_order": "none"}, "notes_on_the_results": {"notes": ["By Löwdin's projections, Cu's d orbitals hold 9.88 electrons, and dxy + dx²−y² − (dxz + dyz)/2 − dz² is 0.00, with z along the axis of Vzz. These counts move charge from anions to cations, so they compare only between sites with like neighbours, and to about 0.03 electron. A positive imbalance makes Vzz more positive, but uneven p orbitals, which aren't counted, often outweigh it.", "The remaining notes are on the crystal's structure and ground state.", "Another structure of this formula, one built by analogy with a form of KCuSe, in space group P6_3/mmc, lies 16 meV per atom below the crystal."]}, "run_times": {"this_property": ["r²SCAN single point with electric field gradients (6 atoms, 384 k-points): 7 s on 4 vCPUs (AMD EPYC).", "r²SCAN single point (6 atoms, 384 k-points): 9 s on 4 vCPUs (AMD EPYC).", "Together these used 64 vCPU-seconds."]}}